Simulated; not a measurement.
{"layers_of": "MoO3", "formula": "MoO3", "series": "Only the coverage changes.", "face": "Mo(111)", "about": "Part of a network of reactions for the thermal atomic layer deposition of Mo on itself. The slab was cut from the crystal at rev-vdW-DF2's lattice (a = 3.149 Å), and is 9.7 Å thick, with its lowest 50% of atoms held. In rev-vdW-DF2 its surface energy is 8% above that of the lowest face that was tried, (110). In rev-vdW-DF2's tests of this slab with Cl, CO and an adatom, a finer k-mesh than the energies' moved an energy of adsorption by up to 0.03 eV (1.5%), a wider cell (where the site was the same) by 0.010 eV (0.6%), and more held layers by 0.06 eV (3.7%), where the percentages are of those energies' mean size.", "method": "Plane-wave PAW DFT in our DFT code. rev-vdW-DF2 made the structures and vibrations, from starts that learned potentials proposed, and r²SCAN+rVV10, optB88-vdW and RPBE are single points on those structures. optB88-vdW is close kin to rev-vdW-DF2, so their agreement shows little. RPBE has no dispersion, so it binds large fragments too weakly, to the slab and to each other. A star marks what is adsorbed. Energies are electronic, with no zero-point energy unless they say so. PET-MAD ran with D3 dispersion. The slab is Mo84, with its lowest 42 atoms held, in a cell of 1.20 nm² by 27.5 Å, with a dipole correction. Its k-mesh is 2×2 shifted for structures and 3×3 shifted for energies, which are extrapolated from a Gaussian smearing of 0.2 eV. Each energy had a search for lower electronic states. rev-vdW-DF2's also tested for a magnet, and the other methods have spin only where it found one. Each layer is the lowest that was found with every copy whole and touching the slab, and with no atom of the slab over about 1.8 Å from its site. It has to repeat with the cell, so an order that doesn't fit is missed. Copies may not come within bonding distance, of about 1.25 single bonds, except by metal, Si or B atoms, or as bare P. Nothing here tests a layer against breaking up, or against a compound of the film.", "known_errors": ["Against 9 binding energies of H, O and small molecules on Ru, Rh and Ir, derived from measurements, the mean absolute error was 0.33 eV (29% of the mean size) in rev-vdW-DF2, 0.49 (43%) in r²SCAN+rVV10, 0.33 (29%) in optB88-vdW and 0.29 (25%) in RPBE. In rev-vdW-DF2, all of them were too strong. RPBE's error is mostly that of NH₃ and two alkanes, which it binds too weakly or not at all. In rev-vdW-DF2, 7 differences between them of over 0.2 eV (0.61 on average) were 25% off, and 100% had the right sign. So rev-vdW-DF2 missed our pass mark (0.2 eV and 25%, with differences under 50% off and 85% right in sign). Trends between faces are barely tested. No measured case had a halogen, a precursor or a large ligand, or was on Mo or a compound.", "Against the 7 densest layers seen in vacuum on Ru and Rh, the mean absolute error was 0.10 of a layer (17% of the mean size) in rev-vdW-DF2, 0.14 (23%) in r²SCAN+rVV10, 0.10 (17%) in optB88-vdW and 0.08 (14%) in RPBE. Ours end where one more molecule binds by under 30 kT, partly at assumed temperatures, and Cl's and Br's were 56% and 31% too dense in rev-vdW-DF2, though slow sticking may limit the measured ones. Against 2 measured falls of binding with coverage on Ru, the mean absolute error was 0.18 eV (41% of the mean size) in rev-vdW-DF2, 0.15 (34%) in r²SCAN+rVV10, 0.18 (40%) in optB88-vdW and 0.07 (16%) in RPBE. So rev-vdW-DF2 met our pass mark (20% in the layers, and 0.2 eV and 50% in the falls). No measured case was of a large ligand, or on Mo or a compound.", "For 42 random fragments and faces, a search twice as long from another seed differed by 0.010 eV a copy on average over 216 counts (4% of their mean change with coverage), and 0.24 at worst, where no atom of the slab had moved by over 0.8 Å. Where one had, it was 0.037 eV a copy on average over 69 counts (11% of their mean change with coverage), and 0.23 at worst.", "In 54 random cases with no spin in the narrower cells, VASP's r²SCAN+rVV10 gave the changes in a copy's mean energy with coverage within 0.011 eV of this program's on average (2.4% of their mean size), and 0.05 eV at worst."], "search": "At each count the learned potential PET-MAD began 64 to 96 relaxations, of ordered and random arrangements and of changes to the lowest. Another learned potential also ranked the lowest, with short anneals. DFT relaxed up to 5 of each count, and a lower one may exist.", "reaction": "MoO3(g) → MoO3*", "how_to_read": "A further copy's energy is the mean for those added since the row before. Structures have z from the clean slab's highest atom. Only the last listed copy vibrates, with everything else still, and it needn't be a typical one.", "clean_face_in_rev-vdW-DF2": {"sides_Å": [[11.78, 0.0], [-5.89, 10.2]], "repeats_of_its_smallest_cell": 7, "work_function_eV": 4.27, "highest_atoms_Å": "Mo 2.52 6.31 -1.44; Mo 5.88 3.40 -1.44; Mo 9.25 0.48 -1.44; Mo -1.69 4.86 -1.44; Mo 1.68 1.94 -1.44; Mo -0.85 9.23 -1.44; Mo 6.72 7.77 -1.44; Mo -0.01 6.80 -0.72; Mo 3.36 3.88 -0.72; Mo 6.73 0.97 -0.72; Mo 7.57 5.34 -0.72; Mo -0.85 2.43 -0.72; Mo -3.37 9.71 -0.72; Mo 4.20 8.26 -0.72; Mo 1.67 8.74 0.00; Mo 5.04 5.83 0.00; Mo 8.41 2.91 0.00; Mo -2.53 7.28 0.00; Mo 0.83 4.37 0.00; Mo 4.20 1.45 0.00; Mo -0.01 0.00 0.00"}, "layers": [{"copies": 1, "per_nm²": 0.8, "each_further_copy_eV": {"rev-vdW-DF2": -7.74, "r²SCAN+rVV10": -8.36, "optB88-vdW": -7.78, "RPBE": -6.56, "range": "1.80 eV, 24% of their mean size (0.62 eV without RPBE)", "signs": "agree"}, "in_rev-vdW-DF2": {"copies_by_their_bonds": {"Mo to 4 Mo; O to 1 Mo (×3)": 1}, "bonds_to_the_slab_Å": {"Mo–Mo": "2.47 to 2.99", "O–Mo": "1.96"}, "mean_bader_charge_e": -1.41, "work_function_eV": 4.69, "largest_move_of_a_slab_atom_Å": 0.19, "the_last_copy's_wavenumbers_cm-1": "122 122 159 215 235 235 442 442 499 645 646 654", "structure_Å": "Mo -3.38 9.72 1.68; O -2.78 7.98 1.99; O -5.18 10.06 2.00; O -2.18 11.10 2.00"}}, {"copies": 2, "per_nm²": 1.7, "each_further_copy_eV": {"rev-vdW-DF2": -7.64, "r²SCAN+rVV10": -8.32, "optB88-vdW": -7.54, "RPBE": -6.04, "range": "2.28 eV, 31% of their mean size (0.78 eV without RPBE)", "signs": "agree"}, "mean_of_all_copies_eV": {"rev-vdW-DF2": -7.69, "r²SCAN+rVV10": -8.34, "optB88-vdW": -7.66, "RPBE": -6.3}, "in_rev-vdW-DF2": {"copies_by_their_bonds": {"Mo to 7 Mo; O to 1 Mo; O to 2 Mo (×2)": 1, "Mo to 4 Mo; O to 1 Mo (×3)": 1}, "bonds_to_the_slab_Å": {"Mo–Mo": "2.49 to 3.28", "O–Mo": "1.83 to 2.13"}, "to_the_nearest_other_copy_Å": "3.79", "mean_bader_charge_e": -1.66, "work_function_eV": 5.12, "largest_move_of_a_slab_atom_Å": 0.25, "the_last_copy_is_bonded": "Mo to 4 Mo; O to 1 Mo (×3)", "the_last_copy's_wavenumbers_cm-1": "122 124 160 213 235 239 444 452 507 650 653 661", "structure_Å": "Mo -1.00 9.07 0.99; O 0.46 7.73 1.26; O -2.52 10.33 1.25; O -2.20 7.68 1.88; Mo -0.87 2.42 1.71; O -0.31 0.68 2.01; O -2.66 2.78 2.01; O 0.36 3.78 2.01"}}, {"copies": 3, "per_nm²": 2.5, "each_further_copy_eV": {"rev-vdW-DF2": -7.32, "r²SCAN+rVV10": -8.05, "optB88-vdW": -7.11, "RPBE": -5.23, "range": "2.82 eV, 41% of their mean size (0.94 eV without RPBE)", "signs": "agree"}, "mean_of_all_copies_eV": {"rev-vdW-DF2": -7.57, "r²SCAN+rVV10": -8.25, "optB88-vdW": -7.48, "RPBE": -5.94}, "in_rev-vdW-DF2": {"copies_by_their_bonds": {"Mo to 7 Mo; O to 1 Mo (×2); O to 2 Mo": 3}, "bonds_to_the_slab_Å": {"Mo–Mo": "2.68 to 3.39", "O–Mo": "1.91 to 2.18"}, "to_the_nearest_other_copy_Å": "2.13", "contacts_of_bonding_length_between_copies": {"Mo–O": 3}, "mean_bader_charge_e": -1.56, "work_function_eV": 5.5, "largest_move_of_a_slab_atom_Å": 0.17, "the_last_copy's_wavenumbers_cm-1": "135 165 179 227 234 320 430 447 470 503 607 617", "structure_Å": "Mo 2.46 6.48 1.21; O 1.46 4.97 1.83; O 0.60 7.49 1.31; O 4.17 5.92 1.85; Mo -0.68 9.19 1.21; O -1.48 10.81 1.83; O 1.13 10.30 1.31; O -2.02 7.99 1.85; Mo 9.13 0.35 1.21; O 10.94 0.24 1.83; O 9.18 -1.77 1.31; O 8.76 2.11 1.85"}}, {"copies": 4, "per_nm²": 3.3, "each_further_copy_eV": {"rev-vdW-DF2": -6.35, "r²SCAN+rVV10": -6.97, "optB88-vdW": -6.22, "RPBE": -4.37, "range": "2.60 eV, 43% of their mean size (0.75 eV without RPBE)", "signs": "agree"}, "mean_of_all_copies_eV": {"rev-vdW-DF2": -7.26, "r²SCAN+rVV10": -7.93, "optB88-vdW": -7.16, "RPBE": -5.55}, "in_rev-vdW-DF2": {"copies_by_their_bonds": {"Mo to 7 Mo; O to 1 Mo (×2); O to 2 Mo": 2, "Mo to 7 Mo; O to 1 Mo; O to 2 Mo (×2)": 2}, "bonds_to_the_slab_Å": {"Mo–Mo": "2.65 to 3.37", "O–Mo": "1.86 to 2.20"}, "to_the_nearest_other_copy_Å": "2.10 to 2.74", "contacts_of_bonding_length_between_copies": {"Mo–O": 3}, "mean_bader_charge_e": -1.6, "work_function_eV": 5.59, "largest_move_of_a_slab_atom_Å": 0.28, "the_last_copy_is_bonded": "Mo to 7 Mo; O to 1 Mo; O to 2 Mo (×2)", "the_last_copy's_wavenumbers_cm-1": "155 165 190 279 322 370 413 460 495 524 551 638", "structure_Å": "Mo 1.88 1.90 1.25; O 0.67 0.67 1.97; O 1.11 3.53 1.88; O 3.69 2.98 1.29; Mo 5.77 3.26 1.24; O 5.34 5.01 1.87; O 7.48 3.11 1.97; O 5.78 1.05 1.29; Mo 9.43 0.35 1.11; O 10.62 -1.25 1.21; O 9.98 2.23 1.26; O 8.19 -0.79 1.99; Mo -1.02 9.23 1.09; O 0.28 7.71 1.25; O -2.71 10.44 1.29; O -2.21 7.84 1.83"}}, {"copies": 5, "per_nm²": 4.2, "each_further_copy_eV": {"rev-vdW-DF2": -4.98, "r²SCAN+rVV10": -5.72, "optB88-vdW": -4.9, "RPBE": -2.94, "range": "2.78 eV, 60% of their mean size (0.82 eV without RPBE)", "signs": "agree"}, "mean_of_all_copies_eV": {"rev-vdW-DF2": -6.81, "r²SCAN+rVV10": -7.49, "optB88-vdW": -6.71, "RPBE": -5.03}, "in_rev-vdW-DF2": {"copies_by_their_bonds": {"Mo to 7 Mo; O to 1 Mo; O to 2 Mo (×2)": 3, "Mo to 4 Mo; O to 1 Mo (×3)": 1, "Mo to 7 Mo; O to 2 Mo (×3)": 1}, "bonds_to_the_slab_Å": {"Mo–Mo": "2.55 to 3.27", "O–Mo": "1.92 to 2.23"}, "to_the_nearest_other_copy_Å": "2.06 to 2.51", "contacts_of_bonding_length_between_copies": {"Mo–O": 3}, "mean_bader_charge_e": -1.45, "work_function_eV": 5.5, "largest_move_of_a_slab_atom_Å": 0.39, "the_last_copy_is_bonded": "Mo to 7 Mo; O to 2 Mo (×3)", "the_last_copy's_wavenumbers_cm-1": "145 146 148 323 325 340 410 412 430 625 641 642", "structure_Å": "Mo -1.17 9.35 1.13; O 0.32 8.19 1.38; O -2.90 10.58 1.27; O -2.31 8.10 1.95; Mo 5.94 3.05 1.13; O 6.20 4.92 1.38; O 5.74 0.94 1.27; O 7.60 2.69 1.95; Mo 1.95 2.16 1.14; O 0.20 1.45 1.39; O 3.88 3.05 1.27; O 1.44 3.77 1.95; Mo 4.20 8.26 1.71; O 2.60 9.03 2.05; O 5.67 9.26 2.05; O 4.34 6.48 2.05; Mo -1.69 4.86 1.13; O -3.30 5.77 1.44; O -0.09 5.79 1.44; O -1.67 3.00 1.44"}}, {"copies": 6, "per_nm²": 5.0, "each_further_copy_eV": {"rev-vdW-DF2": -2.65, "r²SCAN+rVV10": -3.08, "optB88-vdW": -2.89, "RPBE": -1.21, "range": "1.87 eV, 76% of their mean size (0.43 eV without RPBE)", "signs": "agree"}, "mean_of_all_copies_eV": {"rev-vdW-DF2": -6.11, "r²SCAN+rVV10": -6.75, "optB88-vdW": -6.07, "RPBE": -4.39}, "in_rev-vdW-DF2": {"copies_by_their_bonds": {"Mo to 6 Mo; O to 1 Mo; O to 2 Mo; O to 3 Mo": 2, "Mo to 2 Mo; O to 1 Mo": 1, "Mo to 7 Mo; O to 1 Mo (×3)": 1, "Mo to 4 Mo; O to 1 Mo; O to 2 Mo; O to 4 Mo": 1, "Mo to 6 Mo; O to 1 Mo (×3)": 1}, "bonds_to_the_slab_Å": {"Mo–Mo": "2.47 to 3.46", "O–Mo": "1.95 to 2.32"}, "to_the_nearest_other_copy_Å": "1.98 to 2.35", "contacts_of_bonding_length_between_copies": {"Mo–O": 5, "Mo–Mo": 2}, "mean_bader_charge_e": -1.29, "work_function_eV": 5.95, "largest_move_of_a_slab_atom_Å": 0.66, "the_last_copy_is_bonded": "Mo to 6 Mo; O to 1 Mo; O to 2 Mo; O to 3 Mo", "the_last_copy's_wavenumbers_cm-1": "174 195 237 309 363 398 416 449 460 503 518 545", "structure_Å": "Mo 1.84 6.56 2.82; O 3.23 7.16 3.59; O 2.50 5.31 1.57; O 0.87 5.86 4.02; Mo -1.34 4.33 1.23; O -0.01 5.96 1.22; O -2.33 2.79 1.99; O -3.19 5.33 1.08; Mo -0.73 8.87 1.46; O -1.97 7.66 2.01; O -1.38 10.45 1.99; O 0.99 8.19 2.11; Mo 0.65 1.94 1.24; O 0.28 3.60 2.18; O 1.55 0.11 1.04; O 2.36 2.69 0.38; Mo 5.55 3.68 1.46; O 5.35 5.45 1.94; O 7.11 3.00 1.96; O 4.24 2.63 2.04; Mo 3.47 11.14 1.24; O 1.58 10.55 1.33; O 3.81 8.98 1.08; O 5.21 10.95 2.16"}}], "denser_layers": "The search stopped once further copies bound over 3.5 eV more weakly than a lone one on PET-MAD. The last rows may lie past any real saturation.", "lower_structures": ["In rev-vdW-DF2, with 6 in the cell, a start in which a copy rose out of contact with the slab ended 0.25 eV a cell lower, so that layer is at best metastable."], "whether_the_methods_agree_on_further_copies": {"margin_eV": 0.05, "on_each_member's_sign": {"agree": 6, "disagree": 0}, "on_each_pair's_order": {"agree": 14, "disagree": 0, "too_close_to_tell": 1}}, "run_times": ["a search for a fragment's layers with the learned potential PET-MAD (108 atoms): 938 s on 16 vCPUs (Intel Xeon).", "anneals by molecular dynamics, and relaxations with a learned potential, and not DFT, 6 runs (88 to 108 atoms): 38 to 134 s each on one shared H100.", "relaxations with a learned potential, and not DFT, 6 runs (88 to 108 atoms): 1 to 2 s each on one shared H100.", "rev-vdW-DF2 relaxation of a slab in our DFT code, 26 runs (84 to 108 atoms): 71 to 596 s each on 16 vCPUs (AMD EPYC, Intel Xeon).", "rev-vdW-DF2 single point on a slab in our DFT code, with a search for lower electronic states, 8 runs (84 to 108 atoms): 73 to 914 s each on 16 vCPUs (AMD EPYC, Intel Xeon).", "r²SCAN+rVV10 single point on a slab in our DFT code, with a search for lower electronic states, 7 runs (84 to 108 atoms): 220 to 959 s each on 16 vCPUs (AMD EPYC, Intel Xeon).", "optB88-vdW single point on a slab in our DFT code, with a search for lower electronic states, 7 runs (84 to 108 atoms): 70 to 171 s each on 16 vCPUs (AMD EPYC, Intel Xeon).", "RPBE single point on a slab in our DFT code, with a search for lower electronic states, 7 runs (84 to 108 atoms): 65 to 153 s each on 16 vCPUs (AMD EPYC, Intel Xeon).", "rev-vdW-DF2 force constants of an adsorbate by finite differences in our DFT code, 6 runs (88 to 108 atoms): 538 to 1,034 s each on 16 vCPUs (AMD EPYC, Intel Xeon)."]}